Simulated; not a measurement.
{"formula": "SnGe3Se4", "space_group": "Pm", "property": "infrared spectrum", "method": {"name": "r²SCAN+rVV10, from the harmonic vibrations at Γ and the Born charges, with the response to a field in r²SCAN", "program": "dft", "known_error": "In our tests of r²SCAN on 200 measured infrared and Raman lines of 41 crystals, half of the frequencies were within 1.6% and nine in ten within 7%, soft ones worst, but no intensity was compared with a measurement."}, "notes": ["By symmetry, the optical modes are 14A′ + 7A″, seen in both Raman and infrared spectra.", "Only a few kinds of bond are examined in naming a mode's motion, so it may also stretch others.", "The lines are at their harmonic, transverse frequencies. Stability away from Γ wasn't calculated. Intensities are areas, averaged over directions and for a mole of the formula as it's written. A relative one has the largest as 100. Brackets give the direction of the field that is absorbed. Only the main shares of the kinetic energy are given.", "The values leave out spin–orbit coupling."], "caution": "The crystal's structure or ground state is in some doubt; see the notes after the results.", "structure": {"cell": {"a": 4.566, "b": 3.876, "c": 11.079, "beta": 90.21}, "sites": [["Sn", "1a", 0, 0, 0], ["Ge", "1a", 0.2715, 0, 0.5082], ["Ge", "1b", 0.5188, 0.5, 0.265], ["Ge", "1b", 0.7759, 0.5, 0.757], ["Se", "1a", 0.4085, 0, 0.7345], ["Se", "1a", 0.8878, 0, 0.2455], ["Se", "1b", 0.4122, 0.5, 0.0387], ["Se", "1b", 0.9045, 0.5, 0.5341]], "relaxed_in": "r²SCAN+rVV10", "starting_structure": "a calculated one from the Open Quantum Materials Database"}, "values": {"infrared_active_lines": 21, "strongest_line_cm-1": 144, "its_intensity_km_per_mol": 515, "total_intensity_km_per_mol": 2523, "highest_polar_longitudinal_frequency_cm-1": 232, "lines": [{"frequency_cm-1": 35, "symmetry": "A″ (∥ b)", "relative_intensity": 0, "raman_active": true, "kinetic_energy": "Se 45%, Ge 36%, Sn 18%"}, {"frequency_cm-1": 36, "symmetry": "A′ (⊥ b)", "relative_intensity": 0, "raman_active": true, "kinetic_energy": "Se 45%, Ge 35%, Sn 20%"}, {"frequency_cm-1": 57, "symmetry": "A′ (⊥ b)", "relative_intensity": 0, "raman_active": true, "kinetic_energy": "Se 45%, Ge 43%"}, {"frequency_cm-1": 65, "symmetry": "A″ (∥ b)", "relative_intensity": 2, "raman_active": true, "kinetic_energy": "Sn 37%, Ge 33%, Se 30%"}, {"frequency_cm-1": 76, "symmetry": "A′ (⊥ b)", "relative_intensity": 4, "raman_active": true, "kinetic_energy": "Se 39%, Sn 38%, Ge 23%"}, {"frequency_cm-1": 77, "symmetry": "A′ (⊥ b)", "relative_intensity": 4, "raman_active": true, "kinetic_energy": "Se 39%, Ge 33%, Sn 27%"}, {"frequency_cm-1": 78, "symmetry": "A″ (∥ b)", "relative_intensity": 0, "raman_active": true, "kinetic_energy": "Ge 67%, Se 33%"}, {"frequency_cm-1": 84, "symmetry": "A′ (⊥ b)", "relative_intensity": 5, "raman_active": true, "kinetic_energy": "Ge 49%, Se 49%"}, {"frequency_cm-1": 99, "symmetry": "A′ (⊥ b)", "relative_intensity": 4, "raman_active": true, "kinetic_energy": "Se 48%, Ge 46%"}, {"frequency_cm-1": 144, "symmetry": "A″ (∥ b)", "relative_intensity": 100, "raman_active": true, "kinetic_energy": "Se 61%, Sn 22%, Ge 17%"}, {"frequency_cm-1": 153, "symmetry": "A′ (⊥ b)", "relative_intensity": 48, "raman_active": true, "kinetic_energy": "Se 61%, Sn 34%"}, {"frequency_cm-1": 156, "symmetry": "A″ (∥ b)", "relative_intensity": 12, "raman_active": true, "kinetic_energy": "Se 65%, Ge 31%", "motion": "stretches Ge–Se"}, {"frequency_cm-1": 158, "symmetry": "A″ (∥ b)", "relative_intensity": 80, "raman_active": true, "kinetic_energy": "Ge 50%, Se 50%", "motion": "stretches Ge–Se"}, {"frequency_cm-1": 163, "symmetry": "A″ (∥ b)", "relative_intensity": 0, "raman_active": true, "kinetic_energy": "Se 68%, Ge 32%", "motion": "stretches Ge–Se"}, {"frequency_cm-1": 166, "symmetry": "A′ (⊥ b)", "relative_intensity": 61, "raman_active": true, "kinetic_energy": "Se 75%, Sn 22%"}, {"frequency_cm-1": 174, "symmetry": "A′ (⊥ b)", "relative_intensity": 35, "raman_active": true, "kinetic_energy": "Se 51%, Ge 49%", "motion": "stretches Ge–Se"}, {"frequency_cm-1": 183, "symmetry": "A′ (⊥ b)", "relative_intensity": 45, "raman_active": true, "kinetic_energy": "Se 53%, Ge 46%", "motion": "stretches Ge–Se"}, {"frequency_cm-1": 199, "symmetry": "A′ (⊥ b)", "relative_intensity": 47, "raman_active": true, "kinetic_energy": "Ge 51%, Se 49%", "motion": "stretches Ge–Se"}, {"frequency_cm-1": 202, "symmetry": "A′ (⊥ b)", "relative_intensity": 12, "raman_active": true, "kinetic_energy": "Se 50%, Ge 49%", "motion": "stretches Ge–Se"}, {"frequency_cm-1": 206, "symmetry": "A′ (⊥ b)", "relative_intensity": 25, "raman_active": true, "kinetic_energy": "Ge 52%, Se 48%", "motion": "stretches Ge–Se"}, {"frequency_cm-1": 228, "symmetry": "A′ (⊥ b)", "relative_intensity": 5, "raman_active": true, "kinetic_energy": "Se 50%, Ge 48%", "motion": "stretches Ge–Se"}]}, "ground_state": {"method": "r²SCAN+rVV10", "program": "dft", "energy_above_hull_meV_per_atom": 30, "magnetic_order": "none"}, "notes_on_the_results": {"notes": ["The Born charges, as means over directions and each element's atoms, are 3.48 for Sn, 2.67 for Ge and −2.87 for Se. A line's dipole needn't follow from the mean Born charges, since their principal values run from 1.86 to 3.38 for Ge and from −4.15 to −1.69 for Se.", "The remaining notes are on the crystal's structure and ground state.", "At its size, the gap in r²SCAN+rVV10 is typically 20 to 40% too narrow, by our tests, and can be under half the real one."]}, "run_times": {"this_property": ["r²SCAN+rVV10 finite-difference Γ-point phonons with their ground state (8 atoms, 120 k-points): 96 s on 16 vCPUs (AMD EPYC).", "r²SCAN DFPT permittivity and Born charges with their ground state (8 atoms, 120 k-points, 360-point k-mesh for the density and further k-points of its own for the field's response): 2.2 min on 16 vCPUs (AMD EPYC).", "Together these used 61 vCPU-minutes."]}}